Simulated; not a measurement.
{"formula": "RaSrTe2", "space_group": "R-3m", "property": "refractive index and optical absorption", "method": {"name": "r²SCAN with spin–orbit coupling, by independent particles, with the shift that would give HSE06's gap without the coupling, and without excitons, local fields or phonons", "program": "dft", "known_error": "In our tests it missed 15 measured gaps of compounds of Tl, Pb or Bi by 0.4 eV on average, mostly too low, and eight refractive indices were 4% too high."}, "notes": ["Each transition is smeared by 0.1 eV, which limits how well an onset is placed.", "The onsets share the error of HSE06's gap. In our tests on 150 semiconductors to which it gave 1 to 4 eV, HSE06 missed the measured gap by 0.3 eV on average, and was up to about 1 eV too narrow in ionic ones.", "The remaining notes are on the crystal's structure and ground state.", "Nearly all the compounds of Ra from which the hull is built are copies of like elements' compounds, so a missing competing phase is likelier than usual.", "The gap in r²SCAN+rVV10 is typically 20 to 30% too narrow, by our tests.", "With spin–orbit coupling a gap in r²SCAN+rVV10 is usually too narrow, so it needn't be nearer the real one than the gap without."], "values": {"refractive_index_at_long_wavelengths": 2.31, "electronic_permittivity": 5.34, "refractive_index_at_589_nm": 2.5, "refractive_index_at_589_nm_by_polarisation": {"across c": 2.49, "along c": 2.51}, "birefringence_at_long_wavelengths": 0.012, "birefringence_at_589_nm": 0.023, "abbe_number": null, "onset_of_direct_absorption_at_1_per_μm_eV": 2.69, "onset_above_band_gap_eV": 0.52, "onset_of_direct_absorption_at_10_per_μm_eV": 3.24, "direct_absorption_at_589_nm_per_μm": 0, "efficiency_of_an_ideal_solar_cell_0.5_μm_thick_by_direct_absorption_percent": 6.7}, "structure": {"cell": {"a": 4.9, "c": 24.118}, "sites": [["Ra", "3a", 0, 0, 0], ["Sr", "3b", 0, 0, 0.5], ["Te", "6c", 0, 0, 0.2432]], "relaxed_in": "r²SCAN+rVV10", "starting_structure": "a guess, made by putting other elements into another crystal's structure, with its cell estimated from like compounds, by learned potentials and a fit to DFT's volumes"}, "ground_state": {"method": "r²SCAN+rVV10", "program": "dft", "energy_above_hull_meV_per_atom": 16, "magnetic_order": "none"}, "notes_on_the_results": {"notes": ["Every transition is moved up by 0.37 eV, which without the coupling would make the least direct gap 2.95 eV, as in HSE06. The coupling narrows r²SCAN's least direct gap by 0.26 eV, to 2.32 eV, which the shift makes 2.69 eV. It narrows r²SCAN's band gap by 0.26 eV, and the same change turns the 2.43 eV in HSE06 into 2.17 eV.", "Up to 10 eV, the mean ε₂, smoothed by 0.1 eV, has a peak of 8.3 at 5.9 eV.", "The mean index rises by 0.2167 from 656 to 486 nm, for an Abbe number of 6.9, which doesn't count, since the crystal absorbs at or near those wavelengths.", "Sunlight (AM1.5G) offers 11.2 mA/cm² above the band gap of 2.17 eV, of which a film 500 nm thick on a mirror, with no reflection at its front, absorbs 4.0 by direct transitions. With only the radiative loss of a perfect absorber with that gap, a film's efficiency would be 6.7%. With so indirect a gap a real film also absorbs with a phonon's help, as silicon does, and could be far more efficient.", "Without the coupling, by the same functional and shift, absorption would reach 1 per μm at 2.95 eV, which is 0.52 eV above its band gap of 2.43 eV; the index at 589 nm would be 2.48; a film's efficiency would be 4.1%."]}, "run_times": {"this_property": ["r²SCAN single point, 2 runs (4 atoms): 6 s (64 k-points) and 8 s (256 k-points) on 4 vCPUs (Intel Xeon).", "r²SCAN single point with band energies, 3 runs (4 atoms, 64 k-points): from 5 s (bands at 19 k-points) to 9 s (bands at 56 k-points) on 4 vCPUs (Intel Xeon), summing to 20 s.", "HSE06 single point (4 atoms, 64 k-points): 16 s on 16 vCPUs (Intel Xeon).", "r²SCAN+SOC single point with band energies (4 atoms, 64 k-points, with a search for the band edges over many further k-points): 48 s on 16 vCPUs (Intel Xeon).", "r²SCAN+SOC single point with independent-particle optics (4 atoms, 108 k-points, 13,500-point k-mesh for the optics, 78 empty bands): 22 min on 32 vCPUs (Intel Xeon).", "r²SCAN single point with independent-particle optics (4 atoms, 108 k-points, 13,500-point k-mesh for the optics, 39 empty bands): 2.9 min on 16 vCPUs (Intel Xeon).", "r²SCAN single point with independent-particle optics (4 atoms, 108 k-points, 39 empty bands, k·p interpolation between the k-points): 6.8 min on 4 vCPUs (Intel Xeon).", "Together these used 13 vCPU-hours."]}}